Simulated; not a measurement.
{"formula": "Rb2BaAs2O6", "space_group": "C2/m", "property": "effective masses", "method": {"name": "r²SCAN without spin–orbit coupling or phonons, as the bare bands' conductivity masses, averaged over each edge's carriers at 300 K", "program": "The DFT code and BoltzTraP2 26.3.1", "known_error": "In our tests against HSE06 with spin–orbit coupling, r²SCAN's mean masses were 8% off for the electrons of 12 semiconductors and 13% off for the holes of nine, which were mostly too light."}, "notes": ["A carrier's mass is the harmonic mean over directions.", "The distance to the next band is the least at one k-point, among the states within 0.1 eV of the edge.", "Coordinates of k are in the reciprocal axes of the conventional cell.", "The remaining notes are on the crystal's structure and ground state.", "The gap in r²SCAN is typically 20 to 30% too narrow, by our tests."], "caution": "Some of these results are doubtful; see the notes after them.", "structure": {"cell": {"a": 10.965, "b": 6.332, "c": 7.517, "beta": 123.44}, "sites": [["Rb", "4i", 0.2086, 0, 0.6921], ["Ba", "2a", 0, 0, 0], ["As", "4i", 0.4666, 0, 0.3163], ["O", "4i", 0.2831, 0, 0.1528], ["O", "8j", 0.0415, 0.2791, 0.2893]], "relaxed_in": "r²SCAN", "starting_structure": "a calculated one from the Alexandria database"}, "values": {"electron_mass_mₑ": 1.0, "electron_masses_by_direction_mₑ": {"at 2° from c": 0.81, "along b": 0.91, "at 2° from the normal to the bc plane": 1.7}, "electron_density_of_states_mass_mₑ": 1.3, "effective_density_of_conduction_states_at_300_K_per_cm3": 3.8e+19, "conduction_bottom_at": "zone-boundary point k = (1, 0, −0.5)", "distance_to_the_next_conduction_band_eV": 1.03, "hole_mass_mₑ": 1.7, "hole_masses_by_direction_mₑ": {"along c": 0.94, "along b": 1.6, "normal to the bc plane": 20}, "hole_density_of_states_mass_mₑ": 3.7, "effective_density_of_valence_states_at_300_K_per_cm3": 1.8e+20, "valence_top_at": "zone-boundary point k = (0, 0, 0.5)", "distance_to_the_next_valence_band_eV": 0.65}, "ground_state": {"method": "r²SCAN", "program": "dft", "energy_above_hull_meV_per_atom": 77, "magnetic_order": "none"}, "notes_on_the_results": {"notes": ["HSE06 puts the conduction bottom at zone-boundary point k = (0, 0, 0.5), so the electrons' masses may differ from these."]}, "run_times": {"this_property": ["r²SCAN single point with band energies (11 atoms, 45 k-points, bands at 70 k-points): 17 s on 4 vCPUs (Intel Xeon).", "r²SCAN single point with band energies, 4 runs (11 atoms, 45 k-points): from 8 s (bands at 272 k-points) to 16 s (bands at 320 k-points) on 16 vCPUs, summing to 51 s.", "BoltzTraP2, band interpolation and Boltzmann transport (11 atoms, 2 bands, 577 irreducible k-points): 5 s on 4 vCPUs (Intel Xeon).", "Together these used 15 vCPU-minutes."]}}